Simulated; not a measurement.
{"formula": "Rb2AgCrCl6", "space_group": "Fm-3m", "property": "relaxed structure and formation energy", "method": {"name": "r²SCAN+U+rVV10 (U = 1 eV on Cr)", "program": "dft", "known_error": "On oxides and halides with a U in our tests, it missed measured formation enthalpies by 0.03 eV per atom and volumes by 2% on average. Its competing phases and elements may have used any of our builds. Put on one zero, their energies agreed within 0.13 meV per atom in nine of ten, but about one magnetic run in fifty ended in another state."}, "notes": ["A learned potential took the relaxation's first steps, and DFT finished it. No distortion of lower symmetry was looked for, except any that an order of spins or orbitals brings, so the crystal may be unstable against one.", "The hull is built from a list of measured and predicted phases of these elements, in the same method. Most of those were relaxed by a learned potential and then loosely by DFT, which in a few left the potential's cell as it was.", "The energies of the metals with a U, and of O₂, F₂ and Cl₂, each have a shift that is fitted to measured formation enthalpies.", "The formation energy is relative to bcc Rb, fcc Ag, Cr's fitted energy and Cl₂'s fitted energy.", "Our list of phases has no other structure of this formula, so none was compared.", "Its gap is called direct or indirect in the zone of the magnetic cell, which is twice as large as the crystal's primitive cell and folds its bands.", "In our tests on five chlorides and bromides, the gap in r²SCAN with a U was up to 1.5 eV too narrow.", "r²SCAN+U+rVV10 can choose the wrong magnetic order, or give one to a crystal that really has none."], "values": {"formation_energy_eV_per_atom": -1.648, "energy_above_hull_meV_per_atom": 0, "band_gap_eV": 1.96, "gap_is_direct": true, "least_direct_gap_eV": 1.96, "density_g_per_cm3": 3.59, "volume_Å3_per_atom": 25.15, "magnetic_order": "antiferromagnetic", "kind_of_order_is_decided_in_this_method": true, "net_moment_μB_per_formula_unit": 0.0, "dimensions_of_bonding": 3, "is_polar": false, "nearest_neighbours_Å": {"Cr–Cl": 2.36, "Ag–Cl": 2.65, "Rb–Cl": 3.55}, "neighbours": {"Rb": "12 Cl at 3.55 Å [RbCl₁₂ cuboctahedron]", "Ag": "6 Cl at 2.65 Å [AgCl₆ octahedron]", "Cr": "6 Cl at 2.36 Å [CrCl₆ octahedron]", "Cl": "1 Cr at 2.36 Å, 1 Ag at 2.65 Å (Cr–Cl–Ag 180°) and 4 Rb at 3.55 Å"}, "lowest_mixture_of_other_formulas": [{"formula": "Rb3Cr2Cl9", "space_group": "P6_3/mmc", "share_of_atoms": 0.7, "formation_energy_eV_per_atom": -1.846, "structure_is_by_analogy": true}, {"formula": "AgCl", "space_group": "Fm-3m", "share_of_atoms": 0.15, "formation_energy_eV_per_atom": -0.617, "structure_is_from": "the Materials Project"}, {"formula": "Rb2AgCl3", "space_group": "Pnma", "share_of_atoms": 0.15, "formation_energy_eV_per_atom": -1.699, "structure_is_from": "the Materials Project"}], "energy_above_that_mixture_meV_per_atom": -8}, "structure": {"cell": {"a": 10.02}, "sites": [["Rb", "8c", 0.25, 0.25, 0.25], ["Ag", "4a", 0, 0, 0], ["Cr", "4b", 0.5, 0.5, 0.5], ["Cl", "24e", 0.2643, 0, 0]], "relaxed_in": "r²SCAN+U+rVV10 (U = 1 eV on Cr)", "before_relaxation": {"source": "a calculated one from the Alexandria database", "space_group": "Fm-3m", "cell": {"a": 10.205}, "sites": [["Rb", "8c", 0.25, 0.25, 0.25], ["Ag", "4a", 0, 0, 0], ["Cr", "4b", 0.5, 0.5, 0.5], ["Cl", "24e", 0.2668, 0, 0]]}}, "notes_on_the_results": {"notes": ["Through its 6 Cl, Ag shares corners with 6 Cr. Through its 6 Cl, Cr shares corners with 6 Ag. That count leaves out Rb.", "Occupations of the d shells' natural orbitals, out of 1 for each spin, with U = 1 eV on Cr: Cr, majority 0.99 × 3, 0.39 × 2 and minority 0.25 × 2, 0.08 × 3."]}, "run_times": {"relaxation_and_ground_state": ["The learned potential PET-OMat, first guess at the structure, which DFT may not use (10 atoms): 10 s on 4 vCPUs (Intel Xeon).", "r²SCAN+U+rVV10 single point, 6 runs (spin-polarised): from 7 s (10 atoms, 3×3×3 k-mesh, light settings) to 24 s (20 atoms, 16 k-points, light settings) on 4 vCPUs (Intel Xeon), summing to 92 s.", "r²SCAN+U+rVV10 single point (20 atoms, 108 k-points, spin-polarised): 19 s on 16 vCPUs (Intel Xeon).", "r²SCAN+U+rVV10 relaxation (10 atoms, 4×4×4 k-mesh, spin-polarised, 4 steps): 11 s on 16 vCPUs (Intel Xeon).", "r²SCAN+U+rVV10 single point (10 atoms, 3×3×3 k-mesh, light settings): 23 s on 4 vCPUs (Intel Xeon).", "r²SCAN+U+rVV10 single point with band energies, 2 runs (20 atoms, 108 k-points, spin-polarised): 27 s (bands at 26 k-points) and 29 s (bands at 8 k-points) on 16 vCPUs (Intel Xeon).", "Together these used 31 vCPU-minutes."]}}